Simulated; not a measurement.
{"formula": "CaLa3Sb4", "space_group": "Pm-3m", "property": "electric field gradients and quadrupole couplings", "method": {"name": "r²SCAN+rVV10", "program": "dft", "known_error": "In our tests on 74 crystals, 83 quadrupole couplings of various elements lay typically 10% from the measured ones, and within 25% four times in five, though small ones can be far off."}, "notes": ["The gradients are for atoms at rest. Vzz is the tensor's principal value of largest size. A coupling is the size of eQVzz/h, for the isotope's tabulated quadrupole moment Q (Stone, IAEA, INDC(NDS)-0833, 2021). A site's number counts its element's sites in the structure's order.", "Spin–orbit coupling is left out, which can move the gradients at and beside Sb. In our tests it moved some heavy elements' by next to nothing, and Bi's in Bi₂Se₃ by over half."], "caution": "Some of these results are doubtful; see the notes after them.", "structure": {"cell": {"a": 6.499}, "sites": [["Ca", "1a", 0, 0, 0], ["La", "3c", 0, 0.5, 0.5], ["Sb", "1b", 0.5, 0.5, 0.5], ["Sb", "3d", 0.5, 0, 0]], "relaxed_in": "r²SCAN+rVV10", "starting_structure": "a calculated one from the Alexandria database"}, "values": {"sites": {"Ca": {"Vzz_1e21_V_per_m2": 0.0}, "La": {"Vzz_1e21_V_per_m2": -0.49, "asymmetry": 0.0, "isotope": "139La", "quadrupole_coupling_size_MHz": 2.43, "highest_NQR_line_MHz": 0.522}, "Sb1": {"Vzz_1e21_V_per_m2": 0.0}, "Sb2": {"Vzz_1e21_V_per_m2": 1.21, "asymmetry": 0.0, "Vzz_axis": "along ⟨100⟩ (towards a neighbouring Ca)", "isotope": "121Sb", "quadrupole_coupling_size_MHz": 15.9, "highest_NQR_line_MHz": 4.78}}}, "ground_state": {"method": "r²SCAN+rVV10", "program": "dft", "energy_above_hull_meV_per_atom": 74, "magnetic_order": "none"}, "notes_on_the_results": {"notes": ["By Löwdin's projections, Sb2's p orbital along the axis of Vzz holds 1.36 electrons, and the two across it 1.28 each on average. These counts move charge from anions to cations, so they compare only between sites with like neighbours, and to about 0.03 electron. In our tests an imbalance of under 0.2 electron followed the gradient poorly.", "At La, a coarser mesh of k-points may change the gradient by up to a quarter, or by 0.04 × 10²¹ V/m² where it is small."]}, "run_times": {"this_property": ["r²SCAN+rVV10 single point with electric field gradients (8 atoms, 1,458 k-points): 11 s on 16 vCPUs (AMD EPYC).", "r²SCAN+rVV10 single point with electric field gradients (8 atoms, 686 k-points): 17 s on 4 vCPUs (AMD EPYC).", "r²SCAN+rVV10 single point (8 atoms, 500 k-points): 18 s on 4 vCPUs (Intel Xeon).", "Together these used 5.3 vCPU-minutes."]}}